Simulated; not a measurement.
{"formula": "HfZrPdAg", "space_group": "P4mm", "property": "plasma frequency and Fermi velocity", "method": {"name": "r²SCAN", "program": "The DFT code and BoltzTraP2 26.3.1", "known_error": "In our tests on 28 metals, its plasma frequencies missed the measured ones by 13% in the median and were mostly too high, most of all in the magnets Fe and FeSn, at 1.7 and 2.6 times the measured."}, "notes": ["BoltzTraP2 interpolated the bands from 252 irreducible k-points. The sums over the Fermi surface are at 300 K, without spin–orbit coupling. The plasma frequency is Drude's, unscreened. All electrons are taken to have one mean free path λ, which isn't calculated. Correlations that make electrons heavier are left out."], "structure": {"cell": {"a": 3.393, "c": 6.606}, "sites": [["Hf", "1a", 0, 0, 0], ["Zr", "1b", 0.5, 0.5, 0.2972], ["Pd", "1b", 0.5, 0.5, 0.7874], ["Ag", "1a", 0, 0, 0.5495]], "relaxed_in": "r²SCAN", "starting_structure": "a calculated one from the Alexandria database"}, "values": {"plasma_frequency_eV": 4.23, "rms_fermi_velocity_1e5_m_per_s": 5.18, "resistivity_times_mean_free_path_1e-16_ohm_m2": 14.8, "lowest_plasma_frequency_eV": 4.14, "highest_plasma_frequency_eV": 4.39, "resistivity_times_mean_free_path_along_best_axis_1e-16_ohm_m2": 14.0, "resistivity_times_mean_free_path_along_worst_axis_1e-16_ohm_m2": 15.2}, "ground_state": {"method": "r²SCAN", "program": "dft", "energy_above_hull_meV_per_atom": 0, "magnetic_order": "none"}, "notes_on_the_results": {"notes": ["The plasma frequency is 4.14 eV in the ab plane and 4.39 along c, with a root mean square of 4.23. On their own k-mesh, these sums have 0.48 states per eV and atom at the Fermi level.", "The resistivity times λ is 15.2 × 10⁻¹⁶ Ω m² in the ab plane and 14.0 along c, with a harmonic mean of 14.8."]}, "run_times": {"this_property": ["r²SCAN single point with band energies, 3 runs (4 atoms, 576 k-points): from 12 s (bands at 105 k-points) to 30 s (bands at 320 k-points) on 4 vCPUs (AMD EPYC), summing to 64 s.", "BoltzTraP2, band interpolation and Boltzmann transport, 2 runs (4 atoms, 3 bands): 4 s (105 irreducible k-points) and 4 s (252 irreducible k-points) on 4 vCPUs (Intel Xeon).", "Together these used 4.8 vCPU-minutes."]}}